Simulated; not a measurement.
{"formula": "Ca2Pd5P2", "space_group": "P4/mmm", "property": "Bader charges", "method": {"name": "r²SCAN, with Bader's analysis of the density", "program": "our DFT code", "known_error": "In our tests on over 100 crystals, our DFT code's and VASP's mean charges of an element differed by 0.01 e in the median, and by about 0.3 e at most, in perchlorates, where our DFT code's match a calculation with all the electrons."}, "notes": ["Sites are numbered by element in the order of the structure's list, and are given only where an element's atoms differ by 0.05 e or more.", "A Bader charge is not an oxidation state: in a salt it's usually smaller, and in an alloy it also counts how the atoms share the space.", "Our own script averages the atoms' charges, and gives any maximum of the density on a bond between two like atoms of a non-metal or metalloid to those atoms.", "Electrons between the atoms, as in an electride, count as an atom's unless the density has a maximum there."], "structure": {"cell": {"a": 4.142, "c": 8.745}, "sites": [["Ca", "1a", 0, 0, 0], ["Ca", "1b", 0, 0, 0.5], ["Pd", "1c", 0.5, 0.5, 0], ["Pd", "4i", 0, 0.5, 0.2383], ["P", "2h", 0.5, 0.5, 0.375]], "relaxed_in": "r²SCAN", "starting_structure": "a calculated one from the Open Quantum Materials Database"}, "values": {"mean_charges_e": {"Ca": 1.39, "Pd": -0.42, "P": -0.34}, "charges_of_unlike_sites_e": {"Ca1": 1.34, "Ca2": 1.44, "Pd1": -0.53, "Pd2": -0.39}, "mean_basin_volumes_Å3": {"Ca": 12.0, "Pd": 18.8, "P": 16.1}}, "ground_state": {"method": "r²SCAN", "program": "our DFT code", "energy_above_hull_meV_per_atom": 37, "magnetic_order": "none"}, "run_times": {"this_property": ["Our DFT code, r²SCAN single point with Bader charges (9 atoms, 576 k-points): 18 s on 4 vCPUs (AMD EPYC)."]}}